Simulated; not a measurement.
{"formula": "Hf3Ti4Sn2", "space_group": "C2/m", "property": "relaxed structure and formation energy", "method": {"name": "r²SCAN", "program": "dft", "known_error": "On alloys and other crystals with few anions or none in our tests, it missed measured formation enthalpies by 0.05 eV per atom and volumes by 1.5% on average. Its competing phases and elements may have used any of our builds. Put on one zero, their energies agreed within 0.13 meV per atom in nine of ten, but about one magnetic run in fifty ended in another state."}, "notes": ["A learned potential took the relaxation's first steps, and DFT finished it. No distortion of lower symmetry was looked for, except any that an order of spins or orbitals brings, so the crystal may be unstable against one.", "The values with spin–orbit coupling rest on a further run, with no atom moved and the spins started along c. All the others leave it out.", "The hull is built from a list of measured and predicted phases of these elements, in the same method. Most of those were relaxed by a learned potential and then loosely by DFT, which in a few left the potential's cell as it was.", "In our tests the cohesive energies of 22 transition metals missed by 0.4 eV per atom on average, and a compound carries its elements' errors in proportion.", "The states at the Fermi level are averaged over about 0.1 eV.", "A label such as Hf1 counts that element's sites, in the structure's order.", "The formation energy is relative to hcp Hf, ω-Ti (lower in r²SCAN than its usual form) and grey Sn.", "Our list of phases has no other structure of this formula, so none was compared.", "r²SCAN puts grey tin, the reference for Sn, about 0.1 eV per atom too far below white tin, the metal (against the real difference in Mehl et al., arXiv:2010.07168). So a metal's formation energy can be about 0.1 eV too high for each Sn atom, as our fit to measured intermetallics also finds, with a wide scatter. That changes its energy above the hull only where elemental Sn is a competing phase.", "r²SCAN can give a metal moments that are too large, or that the real one lacks, and can choose the wrong order."], "caution": "Some of these results are doubtful; see the notes after them.", "structure": {"cell": {"a": 10.076, "b": 4.015, "c": 9.495, "beta": 111.97}, "sites": [["Hf", "2a", 0, 0, 0], ["Hf", "4i", 0.341, 0, 0.4532], ["Ti", "4i", 0.0062, 0, 0.6829], ["Ti", "4i", 0.3314, 0, 0.1076], ["Sn", "4i", 0.3291, 0, 0.7779]], "relaxed_in": "r²SCAN", "before_relaxation": {"source": "a calculated one from the Alexandria database", "space_group": "C2/m", "cell": {"a": 10.028, "b": 4.067, "c": 9.419, "beta": 111.99}, "sites": [["Hf", "2a", 0, 0, 0], ["Hf", "4i", 0.3408, 0, 0.452], ["Ti", "4i", 0.0091, 0, 0.6835], ["Ti", "4i", 0.3307, 0, 0.1075], ["Sn", "4i", 0.331, 0, 0.7782]]}}, "values": {"formation_energy_eV_per_atom": -0.232, "energy_above_hull_meV_per_atom": 66, "cohesive_energy_eV_per_atom": 5.16, "band_gap_eV": 0.0, "states_at_fermi_level_per_eV_per_atom": 0.59, "unenhanced_sommerfeld_coefficient_mJ_per_K2_per_mol_of_atoms": 1.4, "density_g_per_cm3": 8.99, "volume_Å3_per_atom": 19.79, "magnetic_order": "antiferromagnetic", "kind_of_order_is_decided_in_this_method": true, "net_moment_μB_per_formula_unit": 0.0, "formation_energy_with_spin_orbit_eV_per_atom": -0.234, "band_gap_with_spin_orbit_eV": 0.0, "states_at_fermi_level_with_spin_orbit_per_eV_per_atom": 0.6, "dimensions_of_bonding": 3, "is_polar": false, "nearest_neighbours_Å": {"Ti–Ti": 2.87, "Hf–Sn": 2.95, "Hf–Ti": 2.97}, "neighbours": {"Hf1": "4 Sn at 2.95 Å and 8 Ti (6 at 3.04 and 2 at 3.10 Å) [cuboctahedron]", "Hf2": "6 Ti at 2.97 to 3.25 Å, 3 Hf (1 at 2.99 and 2 at 3.07 Å) and 3 Sn (2 at 2.99 and 1 at 3.13 Å) [cuboctahedron]", "Ti1": "3 Ti (2 at 2.87 and 1 at 3.43 Å), 6 Hf at 2.97 to 3.24 Å and 3 Sn (1 at 3.03 and 2 at 3.04 Å) [cuboctahedron]", "Ti2": "4 Ti (2 at 2.87 and 2 at 2.90 Å), 4 Sn (2 at 3.02, 1 at 3.12 and 1 at 3.18 Å) and 4 Hf (2 at 3.04, 1 at 3.10 and 1 at 3.25 Å) [cuboctahedron]", "Sn": "5 Hf (2 at 2.95, 2 at 2.99 and 1 at 3.13 Å) and 7 Ti at 3.02 to 3.18 Å [cuboctahedron]"}, "lowest_mixture_of_other_formulas": [{"formula": "Ti3Sn", "space_group": "Pm-3n", "share_of_atoms": 0.508, "formation_energy_eV_per_atom": -0.344, "structure_is_by_analogy": true}, {"formula": "Hf3Ti2Sn3", "space_group": "P6_3/mcm", "share_of_atoms": 0.254, "formation_energy_eV_per_atom": -0.482, "structure_is_by_analogy": true}, {"formula": "Hf", "share_of_atoms": 0.238}], "energy_above_that_mixture_meV_per_atom": 66}, "notes_on_the_results": {"notes": ["In its magnetic order, a distortion shifts atoms by up to 0.01 Å, which is averaged out in the structure that is given."]}, "run_times": {"relaxation_and_ground_state": ["The learned potential PET-MAD, first guess at the structure, which DFT may not use (9 atoms): 11 s on 4 vCPUs (Intel Xeon).", "r²SCAN single point, 2 runs (9 atoms): 17 s (240 k-points, light settings) and 26 s (64 k-points, spin-polarised) on 4 vCPUs.", "r²SCAN single point, 34 runs (spin-polarised): from 7 s (9 atoms, 240 k-points, light settings) to 68 s (18 atoms, 120 k-points, light settings) on 16 vCPUs, summing to 19 min.", "r²SCAN relaxation, 3 runs (spin-polarised): from 33 s (9 atoms, 240 k-points, 7 steps) to 61 s (18 atoms, 120 k-points, 5 steps) on 16 vCPUs (AMD EPYC), summing to 2.3 min.", "r²SCAN single point with band energies (18 atoms, 270 k-points, bands at 358 k-points, spin-polarised): 2.9 min on 16 vCPUs (AMD EPYC).", "r²SCAN single point with density of states (18 atoms, 72 k-points, 576-point k-mesh for the density of states, spin-polarised): 2.3 min on 16 vCPUs (Intel Xeon).", "r²SCAN+SOC single point with density of states (18 atoms, 72 k-points, 576-point k-mesh for the density of states): 5.7 min on 16 vCPUs (AMD EPYC).", "Together these used 8.6 vCPU-hours."]}}